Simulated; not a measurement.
{"formula": "Au3InTiTe4", "space_group": "P-43m", "property": "spin–orbit splittings at the band edges", "method": {"name": "r²SCAN with spin–orbit coupling", "program": "dft", "known_error": "In our tests on 11 semiconductors with no atom heavier than tellurium, r²SCAN's split-off energies were typically 5% under the measured ones (in Carrier and Wei, arXiv:cond-mat/0403409), while its gaps are usually too narrow, and its spin splittings have had only one test against measurement (Sakano et al., arXiv:1205.3005)."}, "notes": ["The bands, and so the gap, were made self-consistent with spin–orbit coupling, with no atom moved.", "Coordinates of k are in the reciprocal axes of the conventional cell.", "The remaining notes are on the crystal's structure and ground state.", "Without spin–orbit coupling, a narrow gap in r²SCAN+rVV10 of a compound of Sb, Te, Hg or Tl can be too wide as well as too narrow."], "values": {"r²SCAN_gap_without_the_coupling_eV": 1.17, "r²SCAN_gap_with_the_coupling_eV": 1.09, "valence_top_at": "near k = (0.49, 0.49, 0.49)", "conduction_bottom_at": "near k = (0.5, 0.08, 0.08)", "valence_spin_splitting_meV": 3, "conduction_spin_splitting_meV": 69, "conduction_spin_splitting_coefficient_α_eV_Å": 0.31}, "structure": {"cell": {"a": 6.53}, "sites": [["Au", "3c", 0, 0.5, 0.5], ["In", "1a", 0, 0, 0], ["Ti", "1b", 0.5, 0.5, 0.5], ["Te", "4e", 0.2669, 0.2669, 0.2669]], "relaxed_in": "r²SCAN+rVV10", "starting_structure": "a calculated one from the Open Quantum Materials Database"}, "ground_state": {"method": "r²SCAN+rVV10", "program": "dft", "energy_above_hull_meV_per_atom": 205, "magnetic_order": "none"}, "notes_on_the_results": {"notes": ["Without the coupling, the valence edge at R is a threefold level. With it, the second pair of levels there lies under 1 meV lower than the first, and the third 143 meV lower. The closest fit to one threefold level has a split-off energy of 143 meV. That doesn't count as a value, since without the coupling another level lies 587 meV lower, and the coupling here may be strong enough to mingle the two.", "Without the coupling, the conduction edge isn't a threefold level that lies clear of the other bands, so it gets no split-off energy.", "Spins at the valence edge: the band's two branches lie 2.6 meV apart. The edge lies 0.009 Å⁻¹ from R, where time reversal makes them meet, and 1.7 meV higher than the band there. At R the level is fourfold, or nearly, so no one linear coefficient describes it. In the directions that were tried, a step of 0.004 Å⁻¹ parts the two levels nearest the gap as an α of up to 0.11 eV Å would, which doesn't count.", "Spins at the conduction edge: the band's two branches lie 69 meV apart. The edge lies 0.113 Å⁻¹ from X, where time reversal makes them meet, and 15 meV lower than the band there. Near X they part by 2αk, with a linear coefficient α of 0.31 eV Å across [1 0 0] and next to nothing along it. The spins turn the opposite way to k as k goes round the point, in Dresselhaus's pattern. Their component along any one axis makes up at most 50% of their squared length, with each direction of k weighted by its splitting squared. The points that are equivalent to it, or nearly, have other axes, and over them all the share is 33%. Rashba's pattern makes up 0% of the spins' squared length, with the same weights."]}, "run_times": {"this_property": ["r²SCAN single point, 2 runs (9 atoms): 8 s (32 k-points) and 15 s (128 k-points) on 4 vCPUs (AMD EPYC).", "r²SCAN single point with band energies, 4 runs (9 atoms, 32 k-points): from 10 s (bands at 19 k-points) to 13 s (bands at 14 k-points) on 4 vCPUs (AMD EPYC), summing to 46 s.", "r²SCAN+SOC single point with band energies (9 atoms, 32 k-points, with a search for the band edges over many further k-points): 27 s on 16 vCPUs (AMD EPYC).", "Together these used 12 vCPU-minutes."]}}